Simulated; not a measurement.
{"formula": "Sr4Bi2O", "space_group": "P2_1/m", "property": "electric field gradients and quadrupole couplings", "method": {"name": "r²SCAN+rVV10", "program": "dft", "known_error": "In our tests on 74 crystals, 83 quadrupole couplings of various elements lay typically 10% from the measured ones, and within 25% four times in five, though small ones can be far off."}, "notes": ["The gradients are for atoms at rest. Vzz is the tensor's principal value of largest size. A coupling is the size of eQVzz/h, for the isotope's tabulated quadrupole moment Q (Stone, IAEA, INDC(NDS)-0833, 2021, and for Bi arXiv:2503.19488). A site's number counts its element's sites in the structure's order. The gradients are calculated with harder PAW data than usual, which can change the gradients at elements other than Bi by about a tenth.", "Spin–orbit coupling is left out, which can move the gradients at and beside Bi. In our tests it moved some heavy elements' by next to nothing, and Bi's in Bi₂Se₃ by over half.", "The remaining notes are on the crystal's structure and ground state.", "The ground state's two gaps alone don't show whether spin–orbit coupling has inverted the bands.", "Without spin–orbit coupling, the gap in r²SCAN+rVV10 of a compound of Pb, Bi or Po can be far wider than the real one, as it is in PbTe and Bi₂Te₃.", "With spin–orbit coupling a gap in r²SCAN+rVV10 is usually too narrow, unless the bands are inverted, so it needn't be nearer the real one than the gap without."], "caution": "Some of these results are doubtful; see the notes after them.", "structure": {"cell": {"a": 7, "b": 7.338, "c": 9.875, "beta": 110.8}, "sites": [["Sr", "2e", 0.0744, 0.25, 0.3461], ["Sr", "2e", 0.1292, 0.25, 0.953], ["Sr", "4f", 0.4925, 0.5085, 0.7327], ["Bi", "2e", 0.6936, 0.25, 0.0342], ["Bi", "2e", 0.8046, 0.25, 0.5829], ["O", "2e", 0.2852, 0.25, 0.2097]], "relaxed_in": "r²SCAN+rVV10", "starting_structure": "a calculated one from the Alexandria database"}, "values": {"sites": {"Sr1": {"Vzz_1e21_V_per_m2": -13.2, "asymmetry": 0.07, "isotope": "87Sr", "quadrupole_coupling_size_MHz": 97.5, "highest_NQR_line_MHz": 16.3}, "Sr2": {"Vzz_1e21_V_per_m2": -9.53, "asymmetry": 0.46, "isotope": "87Sr", "quadrupole_coupling_size_MHz": 70.3, "highest_NQR_line_MHz": 11.5}, "Sr3": {"Vzz_1e21_V_per_m2": -2.52, "asymmetry": 0.57, "isotope": "87Sr", "quadrupole_coupling_size_MHz": 18.6, "highest_NQR_line_MHz": 3.02}, "Bi1": {"Vzz_1e21_V_per_m2": 15.6, "asymmetry": 0.81, "Vzz_axis": "along b", "isotope": "209Bi", "quadrupole_coupling_size_MHz": 159, "highest_NQR_line_MHz": 25.0}, "Bi2": {"Vzz_1e21_V_per_m2": -28.1, "asymmetry": 0.78, "Vzz_axis": "at 35° to its shortest bond (to Sr)", "isotope": "209Bi", "quadrupole_coupling_size_MHz": 287, "highest_NQR_line_MHz": 45.4}, "O": {"Vzz_1e21_V_per_m2": -0.8, "asymmetry": 0.03, "isotope": "17O", "quadrupole_coupling_size_MHz": 0.495, "highest_NQR_line_MHz": 0.148}}}, "ground_state": {"method": "r²SCAN+rVV10", "program": "dft", "energy_above_hull_meV_per_atom": 85, "magnetic_order": "none"}, "notes_on_the_results": {"notes": ["By Löwdin's projections, Bi1's p orbital along the axis of Vzz holds 1.30 electrons, and the two across it 1.33 each on average; Bi2's p orbital along the axis of Vzz holds 1.38 electrons, and the two across it 1.32 each on average. These counts move charge from anions to cations, so they compare only between sites with like neighbours, and to about 0.03 electron. In our tests an imbalance of under 0.2 electron followed the gradient poorly.", "Where the asymmetry is near 1, Vzz's sign and axis say little.", "The remaining notes are on the crystal's structure and ground state.", "The crystal lies 85 meV per atom above another structure of this formula, one from the Materials Project in space group I4mm."]}, "run_times": {"this_property": ["r²SCAN+rVV10 single point with electric field gradients (14 atoms, 90 k-points, 800 eV cutoff): 37 s on 16 vCPUs (AMD EPYC).", "r²SCAN+rVV10 single point (14 atoms, 90 k-points): 18 s on 16 vCPUs (AMD EPYC).", "Together these used 15 vCPU-minutes."]}}